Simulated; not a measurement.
{"material": "amorphous Zn₀.₆Ta₀.₄O₁.₆ on GaN", "family": "amorphous insulators on GaN and silicon carbide", "design": {"channel": "GaN", "host": "Zn", "guest": "Ta", "share": 0.4, "nitrogen": 0}, "what": "one periodic stack of amorphous Zn₀.₆Ta₀.₄O₁.₆ and GaN(0001), with two interfaces", "formula": "Ga120Ta18Zn27H18N120O81", "method": "Quenched from the melt with the learned potential PET-MAD, and partly relaxed in r²SCAN with the channel's inner planes held. The barriers use this stack's line-up, HSE06 edges for the channel, and dielectric-dependent PBE0 edges for the vibrating glass. The channel is two mirrored halves, whose backs are capped with hydrogen and face each other across a gap.", "check_against_measurements": {"summary": "Barriers for holes were compared with 18 photoemission values from three groups, mostly of simple oxides on GaN. A change of insulator within one group's values was 0.63 eV off, against 1.03 eV for predicting no change, but among the metal oxides alone it was hardly better than predicting no change. Barriers for electrons failed the same check (1.6 eV off, no better than no change), and oxynitrides, the interface's own dipole and the other properties are unchecked.", "properties": {"barrier for holes": {"bar": "missed, with an error in a change of 0.63 eV, where 0.5 was allowed and predicting no change gives 1.03", "least_change_taken_as_resolved": "0.65 eV"}}, "failed": {"barrier for electrons": "an error in a change of 1.63 eV, against a bar of 0.50 and 1.60 for predicting no change"}}, "known_limit": "Against 12 measured cases on GaN and SiC, ten of this method's conduction edges were within about 0.8 eV, as often high as low. MgO's was about 3 eV too low, and that of an oxide of Al and Ti 1.5 eV too high. So a change in the barrier for electrons between insulators was no better than predicting none.", "caveats": ["By our own rule, a cell is partly crystallised if its cations' strongest Bragg peak is over half a perfect crystal's. Glassy ones have 0.15 to 0.4 of it, and some lie between.", "The hybrid's gaps of these glasses can miss those of real films by about 2 eV either way. Silica's is 9.9 eV against a measured 8.9 (Afanas'ev and Stesmans, 2000), and MgO's barriers on GaN are 2.3 eV for holes and 0.1 for electrons, against a measured 1.2 and 2.8 (Supardan and colleagues, 2019)."], "against_photoemission": "This very pair wasn't compared. In the check's ZnO on GaN, the barrier for holes is 0.71 eV below one group's measured value. This design may miss by another amount.", "quench_ps": 14.7, "partly_crystallised": false, "strongest_bragg_peak_of_the_cations": 0.412, "barriers_ev": {"electrons": 0.806, "holes": 1.271}, "r2scan_gap_at_one_k_point_ev": 2.116, "largest_force_left_ev_angstrom": 0.392, "structure_from_learned_potential": {"lattice_angstrom": [[9.567, 5.524, 0.0], [-9.567, 5.524, 0.0], [0.0, 0.0, 46.38]], "sites_fractional": [["Ga", 0.002, 0.4976, 0.605], ["Ga", 0.1676, 0.8349, 0.6043], ["Ga", 0.0029, 0.0005, 0.6063], ["Ga", 0.1652, 0.3312, 0.6056], ["Ga", 0.3314, 0.6658, 0.6055], ["Ga", 0.337, 0.1721, 0.6034], ["Ga", 0.5006, 0.5033, 0.6042], ["Ga", 0.6716, 0.8326, 0.6069], ["Ga", 0.5006, 0.0046, 0.6054], ["Ga", 0.666, 0.3382, 0.6035], ["Ga", 0.8391, 0.6695, 0.6047], ["Ga", 0.8293, 0.1666, 0.6054], ["N", 0.1674, 0.667, 0.5913], ["N", 0.3349, 0.0022, 0.5911], ["N", 0.1673, 0.1668, 0.5913], ["N", 0.3321, 0.5009, 0.5915], ["N", 0.5023, 0.8353, 0.5931], ["N", 0.5007, 0.3387, 0.5896], ["N", 0.6701, 0.6679, 0.5916], ["N", 0.8345, 0.0001, 0.5925], ["N", 0.6635, 0.1686, 0.5908], ["N", 0.8373, 0.5021, 0.5911], ["N", 0.0022, 0.8354, 0.5905], ["N", 0.9991, 0.3308, 0.591], ["Ga", 0.1667, 0.6665, 0.5491], ["Ga", 0.3338, 0.0002, 0.5489], ["Ga", 0.1662, 0.1665, 0.5492], ["Ga", 0.3328, 0.4998, 0.5492], ["Ga", 0.5006, 0.8336, 0.5499], ["Ga", 0.5002, 0.3341, 0.5483], ["Ga", 0.6673, 0.6671, 0.5492], ["Ga", 0.8337, 0.9999, 0.5498], ["Ga", 0.6663, 0.1667, 0.5489], ["Ga", 0.8343, 0.5006, 0.549], ["Ga", 0.0003, 0.8339, 0.5489], ["Ga", 0.9999, 0.3329, 0.5492], ["N", 0.0, 0.5, 0.5351], ["N", 0.1667, 0.8333, 0.5351], ["N", 0.0, 0.0, 0.5351], ["N", 0.1667, 0.3333, 0.5351], ["N", 0.3333, 0.6667, 0.5351], ["N", 0.3333, 0.1667, 0.5351], ["N", 0.5, 0.5, 0.5351], ["N", 0.6667, 0.8333, 0.5351], ["N", 0.5, 0.0, 0.5351], ["N", 0.6667, 0.3333, 0.5351], ["N", 0.8333, 0.6667, 0.5351], ["N", 0.8333, 0.1667, 0.5351], ["Ga", 0.0, 0.5, 0.493], ["Ga", 0.1667, 0.8333, 0.493], ["Ga", 0.0, 0.0, 0.493], ["Ga", 0.1667, 0.3333, 0.493], ["Ga", 0.3333, 0.6667, 0.493], ["Ga", 0.3333, 0.1667, 0.493], ["Ga", 0.5, 0.5, 0.493], ["Ga", 0.6667, 0.8333, 0.493], ["Ga", 0.5, 0.0, 0.493], ["Ga", 0.6667, 0.3333, 0.493], ["Ga", 0.8333, 0.6667, 0.493], ["Ga", 0.8333, 0.1667, 0.493], ["N", 0.1667, 0.6667, 0.4791], ["N", 0.3333, 1.0, 0.4791], ["N", 0.1667, 0.1667, 0.4791], ["N", 0.3333, 0.5, 0.4791], ["N", 0.5, 0.8333, 0.4791], ["N", 0.5, 0.3333, 0.4791], ["N", 0.6667, 0.6667, 0.4791], ["N", 0.8333, 1.0, 0.4791], ["N", 0.6667, 0.1667, 0.4791], ["N", 0.8333, 0.5, 0.4791], ["N", 0.0, 0.8333, 0.4791], ["N", 1.0, 0.3333, 0.4791], ["Ga", 0.1667, 0.6667, 0.437], ["Ga", 0.3333, 1.0, 0.437], ["Ga", 0.1667, 0.1667, 0.437], ["Ga", 0.3333, 0.5, 0.437], ["Ga", 0.5, 0.8333, 0.437], ["Ga", 0.5, 0.3333, 0.437], ["Ga", 0.6667, 0.6667, 0.437], ["Ga", 0.8333, 1.0, 0.437], ["Ga", 0.6667, 0.1667, 0.437], ["Ga", 0.8333, 0.5, 0.437], ["Ga", 0.0, 0.8333, 0.437], ["Ga", 1.0, 0.3333, 0.437], ["N", 0.0, 0.5, 0.4232], ["N", 0.1667, 0.8333, 0.4232], ["N", 0.0, 0.0, 0.4232], ["N", 0.1667, 0.3333, 0.4232], ["N", 0.3333, 0.6667, 0.4232], ["N", 0.3333, 0.1667, 0.4232], ["N", 0.5, 0.5, 0.4232], ["N", 0.6667, 0.8333, 0.4232], ["N", 0.5, 0.0, 0.4232], ["N", 0.6667, 0.3333, 0.4232], ["N", 0.8333, 0.6667, 0.4232], ["N", 0.8333, 0.1667, 0.4232], ["Ga", 0.0, 0.5, 0.381], ["Ga", 0.1667, 0.8333, 0.381], ["Ga", 0.0, 0.0, 0.381], ["Ga", 0.1667, 0.3333, 0.381], ["Ga", 0.3333, 0.6667, 0.381], ["Ga", 0.3333, 0.1667, 0.381], ["Ga", 0.5, 0.5, 0.381], ["Ga", 0.6667, 0.8333, 0.381], ["Ga", 0.5, 0.0, 0.381], ["Ga", 0.6667, 0.3333, 0.381], ["Ga", 0.8333, 0.6667, 0.381], ["Ga", 0.8333, 0.1667, 0.381], ["N", 0.1667, 0.6667, 0.3672], ["N", 0.3333, 1.0, 0.3672], ["N", 0.1667, 0.1667, 0.3672], ["N", 0.3333, 0.5, 0.3672], ["N", 0.5, 0.8333, 0.3672], ["N", 0.5, 0.3333, 0.3672], ["N", 0.6667, 0.6667, 0.3672], ["N", 0.8333, 1.0, 0.3672], ["N", 0.6667, 0.1667, 0.3672], ["N", 0.8333, 0.5, 0.3672], ["N", 0.0, 0.8333, 0.3672], ["N", 1.0, 0.3333, 0.3672], ["H", 0.3333, 1.0, 0.3452], ["H", 0.1667, 0.1667, 0.3452], ["H", 0.3333, 0.5, 0.3452], ["H", 0.5, 0.8333, 0.3452], ["H", 0.6667, 0.6667, 0.3452], ["H", 0.6667, 0.1667, 0.3452], ["H", 0.8333, 0.5, 0.3452], ["H", 0.0, 0.8333, 0.3452], ["H", 1.0, 0.3333, 0.3452], ["Ga", 0.001, 0.4962, 0.0015], ["Ga", 0.1662, 0.8336, 0.9987], ["Ga", 0.0003, 0.0014, 0.0029], ["Ga", 0.1668, 0.3314, 0.002], ["Ga", 0.3335, 0.6674, 0.9975], ["Ga", 0.3366, 0.1675, 0.0003], ["Ga", 0.5003, 0.4978, 0.0011], ["Ga", 0.6707, 0.8364, 0.0004], ["Ga", 0.5039, 0.0034, 0.9989], ["Ga", 0.6681, 0.3348, 0.9998], ["Ga", 0.8359, 0.6695, 0.9995], ["Ga", 0.8343, 0.1655, 0.001], ["N", 0.1679, 0.6667, 0.0129], ["N", 0.3353, 0.9994, 0.013], ["N", 0.1711, 0.1669, 0.0145], ["N", 0.3345, 0.5022, 0.0131], ["N", 0.5001, 0.8341, 0.0123], ["N", 0.5024, 0.3333, 0.0147], ["N", 0.6671, 0.6668, 0.0137], ["N", 0.8324, 0.0012, 0.0156], ["N", 0.6685, 0.1688, 0.0136], ["N", 0.8344, 0.5013, 0.0136], ["N", 0.0015, 0.8337, 0.0142], ["N", 0.9995, 0.33, 0.0155], ["Ga", 0.1674, 0.6671, 0.0553], ["Ga", 0.3337, 0.9998, 0.0554], ["Ga", 0.1678, 0.1668, 0.0564], ["Ga", 0.3338, 0.5012, 0.0557], ["Ga", 0.4998, 0.8334, 0.0551], ["Ga", 0.5006, 0.3332, 0.0563], ["Ga", 0.6672, 0.6669, 0.0558], ["Ga", 0.8328, 0.0002, 0.0568], ["Ga", 0.6668, 0.1669, 0.0558], ["Ga", 0.8332, 0.5002, 0.0558], ["Ga", 0.0003, 0.8327, 0.056], ["Ga", 0.9995, 0.3325, 0.0567], ["N", 0.0, 0.5, 0.0698], ["N", 0.1667, 0.8333, 0.0698], ["N", 0.0, 0.0, 0.0698], ["N", 0.1667, 0.3333, 0.0698], ["N", 0.3333, 0.6667, 0.0698], ["N", 0.3333, 0.1667, 0.0698], ["N", 0.5, 0.5, 0.0698], ["N", 0.6667, 0.8333, 0.0698], ["N", 0.5, 0.0, 0.0698], ["N", 0.6667, 0.3333, 0.0698], ["N", 0.8333, 0.6667, 0.0698], ["N", 0.8333, 0.1667, 0.0698], ["Ga", 0.0, 0.5, 0.112], ["Ga", 0.1667, 0.8333, 0.112], ["Ga", 0.0, 0.0, 0.112], ["Ga", 0.1667, 0.3333, 0.112], ["Ga", 0.3333, 0.6667, 0.112], ["Ga", 0.3333, 0.1667, 0.112], ["Ga", 0.5, 0.5, 0.112], ["Ga", 0.6667, 0.8333, 0.112], ["Ga", 0.5, 0.0, 0.112], ["Ga", 0.6667, 0.3333, 0.112], ["Ga", 0.8333, 0.6667, 0.112], ["Ga", 0.8333, 0.1667, 0.112], ["N", 0.1667, 0.6667, 0.1258], ["N", 0.3333, 1.0, 0.1258], ["N", 0.1667, 0.1667, 0.1258], ["N", 0.3333, 0.5, 0.1258], ["N", 0.5, 0.8333, 0.1258], ["N", 0.5, 0.3333, 0.1258], ["N", 0.6667, 0.6667, 0.1258], ["N", 0.8333, 1.0, 0.1258], ["N", 0.6667, 0.1667, 0.1258], ["N", 0.8333, 0.5, 0.1258], ["N", 0.0, 0.8333, 0.1258], ["N", 1.0, 0.3333, 0.1258], ["Ga", 0.1667, 0.6667, 0.168], ["Ga", 0.3333, 1.0, 0.168], ["Ga", 0.1667, 0.1667, 0.168], ["Ga", 0.3333, 0.5, 0.168], ["Ga", 0.5, 0.8333, 0.168], ["Ga", 0.5, 0.3333, 0.168], ["Ga", 0.6667, 0.6667, 0.168], ["Ga", 0.8333, 1.0, 0.168], ["Ga", 0.6667, 0.1667, 0.168], ["Ga", 0.8333, 0.5, 0.168], ["Ga", 0.0, 0.8333, 0.168], ["Ga", 1.0, 0.3333, 0.168], ["N", 0.0, 0.5, 0.1818], ["N", 0.1667, 0.8333, 0.1818], ["N", 0.0, 0.0, 0.1818], ["N", 0.1667, 0.3333, 0.1818], ["N", 0.3333, 0.6667, 0.1818], ["N", 0.3333, 0.1667, 0.1818], ["N", 0.5, 0.5, 0.1818], ["N", 0.6667, 0.8333, 0.1818], ["N", 0.5, 0.0, 0.1818], ["N", 0.6667, 0.3333, 0.1818], ["N", 0.8333, 0.6667, 0.1818], ["N", 0.8333, 0.1667, 0.1818], ["Ga", 0.0, 0.5, 0.224], ["Ga", 0.1667, 0.8333, 0.224], ["Ga", 0.0, 0.0, 0.224], ["Ga", 0.1667, 0.3333, 0.224], ["Ga", 0.3333, 0.6667, 0.224], ["Ga", 0.3333, 0.1667, 0.224], ["Ga", 0.5, 0.5, 0.224], ["Ga", 0.6667, 0.8333, 0.224], ["Ga", 0.5, 0.0, 0.224], ["Ga", 0.6667, 0.3333, 0.224], ["Ga", 0.8333, 0.6667, 0.224], ["Ga", 0.8333, 0.1667, 0.224], ["N", 0.1667, 0.6667, 0.2378], ["N", 0.3333, 1.0, 0.2378], ["N", 0.1667, 0.1667, 0.2378], ["N", 0.3333, 0.5, 0.2378], ["N", 0.5, 0.8333, 0.2378], ["N", 0.5, 0.3333, 0.2378], ["N", 0.6667, 0.6667, 0.2378], ["N", 0.8333, 1.0, 0.2378], ["N", 0.6667, 0.1667, 0.2378], ["N", 0.8333, 0.5, 0.2378], ["N", 0.0, 0.8333, 0.2378], ["N", 1.0, 0.3333, 0.2378], ["H", 0.3333, 1.0, 0.2598], ["H", 0.1667, 0.1667, 0.2598], ["H", 0.3333, 0.5, 0.2598], ["H", 0.5, 0.8333, 0.2598], ["H", 0.6667, 0.6667, 0.2598], ["H", 0.6667, 0.1667, 0.2598], ["H", 0.8333, 0.5, 0.2598], ["H", 0.0, 0.8333, 0.2598], ["H", 1.0, 0.3333, 0.2598], ["O", 0.4964, 0.0045, 0.6477], ["O", 0.8678, 0.8126, 0.6954], ["O", 0.3216, 0.4717, 0.8536], ["O", 0.0578, 0.3632, 0.747], ["O", 0.9952, 0.2049, 0.6941], ["Zn", 0.6808, 0.6812, 0.8164], ["Zn", 0.6616, 0.6596, 0.943], ["Zn", 0.8904, 0.1994, 0.7261], ["O", 0.158, 0.3249, 0.6452], ["O", 0.6593, 0.359, 0.6428], ["O", 0.5173, 0.8692, 0.8618], ["O", 0.1349, 0.3205, 0.9632], ["Ta", 0.3279, 0.8374, 0.8602], ["Zn", 0.8574, 0.0185, 0.8158], ["O", 0.6623, 0.2835, 0.8082], ["O", 0.9778, 0.4549, 0.9628], ["O", 0.3424, 0.1789, 0.7985], ["Ta", 0.7107, 0.3811, 0.7225], ["O", 0.0382, 0.0853, 0.7945], ["O", 0.2149, 0.1242, 0.7452], ["O", 0.1768, 0.8402, 0.644], ["O", 0.5671, 0.4952, 0.7998], ["Zn", 0.8568, 0.5161, 0.6635], ["O", 0.6958, 0.8429, 0.9611], ["Zn", 0.6665, 0.1981, 0.6629], ["O", 0.5282, 0.2208, 0.693], ["O", 0.4628, 0.6524, 0.9029], ["O", 0.5213, 0.0328, 0.9588], ["O", 0.8866, 0.7849, 0.8188], ["O", 0.3739, 0.3111, 0.9047], ["Zn", 0.0486, 0.266, 0.7836], ["Zn", 0.531, 0.4992, 0.7557], ["Ta", 0.6554, 0.8333, 0.8764], ["O", 0.3518, 0.4737, 0.7494], ["Ta", 0.5097, 0.3133, 0.8136], ["O", 0.859, 0.6819, 0.6448], ["O", 0.3366, 0.3265, 0.689], ["Ta", 0.3549, 0.8699, 0.7619], ["Zn", 0.008, 0.5211, 0.8855], ["O", 0.6651, 0.7024, 0.7499], ["Zn", 0.5065, 0.8386, 0.6553], ["O", 0.8608, 0.1951, 0.8023], ["Ta", 0.1525, 0.0208, 0.777], ["O", 0.9771, 0.0104, 0.9647], ["Zn", 0.0218, 0.8056, 0.9331], ["O", 0.5409, 0.9694, 0.7783], ["Ta", 0.0099, 0.3248, 0.9377], ["O", 0.2355, 0.5502, 0.6991], ["O", 0.823, 0.9699, 0.8585], ["Zn", 0.0023, 0.0504, 0.8805], ["Ta", 0.4949, 0.3534, 0.6689], ["O", 0.8351, 0.5554, 0.7391], ["Zn", 0.8734, 0.3658, 0.8186], ["O", 0.6298, 0.5068, 0.9126], ["Zn", 0.8495, 0.5038, 0.9433], ["Zn", 0.3048, 0.4808, 0.6666], ["O", 0.8061, 0.1724, 0.6439], ["Zn", 0.1289, 0.1653, 0.6765], ["O", 0.8389, 0.6678, 0.9596], ["O", 0.371, 0.1916, 0.6427], ["O", 0.3829, 0.0293, 0.8568], ["O", 0.5417, 0.3362, 0.7439], ["Ta", 0.3265, 0.1462, 0.8782], ["O", 0.8342, 0.5492, 0.8539], ["O", 0.0196, 0.9861, 0.6453], ["O", 0.1696, 0.1234, 0.8607], ["Zn", 0.469, 0.4876, 0.8782], ["Ta", 0.4988, 0.3334, 0.9359], ["O", 0.4933, 0.5009, 0.6447], ["Ta", 0.0263, 0.8492, 0.6727], ["O", 0.6675, 0.3365, 0.9587], ["O", 0.0174, 0.4387, 0.8491], ["O", 0.0084, 0.4914, 0.6451], ["O", 0.1298, 0.7952, 0.8514], ["O", 0.5105, 0.4839, 0.9612], ["Ta", 0.3143, 0.6622, 0.9171], ["O", 0.3327, 0.671, 0.9573], ["O", 0.8371, 0.3175, 0.9171], ["Zn", 0.6938, 0.1618, 0.7797], ["O", 0.3313, 0.6672, 0.6467], ["Ta", 0.2279, 0.5269, 0.7391], ["O", 0.7517, 0.2562, 0.7428], ["O", 0.7686, 0.0051, 0.7441], ["O", 0.5439, 0.2007, 0.9125], ["O", 0.3716, 0.9777, 0.7318], ["O", 0.2457, 0.911, 0.7876], ["Zn", 0.3317, 0.0171, 0.6618], ["Ta", 0.6698, 0.1519, 0.9304], ["Zn", 0.1634, 0.6514, 0.6672], ["O", 0.8238, 0.1539, 0.9597], ["O", 0.6322, 0.6704, 0.858], ["O", 0.6519, 0.5019, 0.691], ["O", 0.9672, 0.5687, 0.8002], ["Ta", 0.9674, 0.684, 0.8301], ["O", 0.6544, 0.8078, 0.6471], ["Ta", 0.8531, 0.9778, 0.935], ["O", 0.9721, 0.1626, 0.9144], ["Zn", 0.8483, 0.7496, 0.7344], ["O", 0.1708, 0.8439, 0.9594], ["O", 0.1848, 0.0086, 0.689], ["Zn", 0.3781, 0.162, 0.7239], ["Zn", 0.9761, 0.3084, 0.6636], ["O", 0.7274, 0.8011, 0.9105], ["O", 0.2237, 0.6436, 0.8764], ["O", 0.688, 0.8504, 0.8007], ["Zn", 0.3373, 0.9715, 0.9383], ["O", 0.1395, 0.4779, 0.9154], ["O", 0.0363, 0.6927, 0.6878], ["Zn", 0.0075, 0.6547, 0.7615], ["O", 0.1888, 0.6749, 0.7542], ["O", 0.4387, 0.7511, 0.748], ["Ta", 0.213, 0.5281, 0.8357], ["O", 0.4827, 0.3192, 0.8532], ["Zn", 0.7831, 0.5973, 0.8887], ["Ta", 0.6329, 0.8505, 0.7619], ["O", 0.9727, 0.9288, 0.9135], ["O", 0.0116, 0.8422, 0.7606], ["O", 0.2548, 0.0256, 0.9082], ["O", 0.1779, 0.4428, 0.8006], ["O", 0.809, 0.3589, 0.69], ["O", 0.37, 0.194, 0.9609], ["O", 0.3086, 0.7263, 0.8259], ["Zn", 0.7054, 0.6863, 0.6681], ["O", 0.9505, 0.6248, 0.9097], ["O", 0.3536, 0.8456, 0.9066], ["O", 0.6889, 0.0126, 0.9115]]}, "structure_after_r2scan": {"lattice_angstrom": [[9.567, 5.524, 0.0], [-9.567, 5.524, 0.0], [0.0, 0.0, 46.38]], "sites_fractional": [["Ga", 0.0011, 0.496, 0.6053], ["Ga", 0.1665, 0.8338, 0.6042], ["Ga", 0.0007, 0.9975, 0.6051], ["Ga", 0.1659, 0.333, 0.6051], ["Ga", 0.3305, 0.6651, 0.6057], ["Ga", 0.3357, 0.1714, 0.6037], ["Ga", 0.5005, 0.5028, 0.6045], ["Ga", 0.6708, 0.8315, 0.6067], ["Ga", 0.4999, 0.0048, 0.6056], ["Ga", 0.6655, 0.3379, 0.604], ["Ga", 0.8384, 0.6681, 0.6046], ["Ga", 0.8295, 0.1658, 0.6055], ["N", 0.1667, 0.6661, 0.5914], ["N", 0.3343, 0.0021, 0.5912], ["N", 0.1665, 0.1664, 0.5914], ["N", 0.3339, 0.502, 0.5913], ["N", 0.5016, 0.8355, 0.5931], ["N", 0.5001, 0.3379, 0.5899], ["N", 0.6696, 0.667, 0.5915], ["N", 0.8331, 0.9993, 0.5921], ["N", 0.6637, 0.1685, 0.5912], ["N", 0.8363, 0.5005, 0.5911], ["N", 0.0017, 0.8327, 0.5899], ["N", 0.9982, 0.3299, 0.5908], ["Ga", 0.1665, 0.6663, 0.5493], ["Ga", 0.3337, 0.0002, 0.549], ["Ga", 0.1663, 0.1665, 0.5492], ["Ga", 0.3333, 0.5003, 0.5492], ["Ga", 0.5004, 0.8337, 0.5499], ["Ga", 0.5002, 0.3342, 0.5485], ["Ga", 0.6673, 0.6669, 0.5493], ["Ga", 0.8332, 0.9999, 0.5497], ["Ga", 0.6663, 0.1669, 0.5492], ["Ga", 0.8342, 0.5003, 0.5491], ["Ga", 0.0001, 0.8332, 0.5486], ["Ga", 0.9996, 0.3328, 0.5492], ["N", 0.0, 0.5, 0.5351], ["N", 0.1667, 0.8333, 0.5351], ["N", 0.0, 0.0, 0.5351], ["N", 0.1667, 0.3333, 0.5351], ["N", 0.3333, 0.6667, 0.5351], ["N", 0.3333, 0.1667, 0.5351], ["N", 0.5, 0.5, 0.5351], ["N", 0.6667, 0.8333, 0.5351], ["N", 0.5, 0.0, 0.5351], ["N", 0.6667, 0.3333, 0.5351], ["N", 0.8333, 0.6667, 0.5351], ["N", 0.8333, 0.1667, 0.5351], ["Ga", 0.0, 0.5, 0.493], ["Ga", 0.1667, 0.8333, 0.493], ["Ga", 0.0, 0.0, 0.493], ["Ga", 0.1667, 0.3333, 0.493], ["Ga", 0.3333, 0.6667, 0.493], ["Ga", 0.3333, 0.1667, 0.493], ["Ga", 0.5, 0.5, 0.493], ["Ga", 0.6667, 0.8333, 0.493], ["Ga", 0.5, 0.0, 0.493], ["Ga", 0.6667, 0.3333, 0.493], ["Ga", 0.8333, 0.6667, 0.493], ["Ga", 0.8333, 0.1667, 0.493], ["N", 0.1667, 0.6667, 0.4791], ["N", 0.3333, 1.0, 0.4791], ["N", 0.1667, 0.1667, 0.4791], ["N", 0.3333, 0.5, 0.4791], ["N", 0.5, 0.8333, 0.4791], ["N", 0.5, 0.3333, 0.4791], ["N", 0.6667, 0.6667, 0.4791], ["N", 0.8333, 1.0, 0.4791], ["N", 0.6667, 0.1667, 0.4791], ["N", 0.8333, 0.5, 0.4791], ["N", 0.0, 0.8333, 0.4791], ["N", 1.0, 0.3333, 0.4791], ["Ga", 0.1667, 0.6667, 0.437], ["Ga", 0.3333, 1.0, 0.437], ["Ga", 0.1667, 0.1667, 0.437], ["Ga", 0.3333, 0.5, 0.437], ["Ga", 0.5, 0.8333, 0.437], ["Ga", 0.5, 0.3333, 0.437], ["Ga", 0.6667, 0.6667, 0.437], ["Ga", 0.8333, 1.0, 0.437], ["Ga", 0.6667, 0.1667, 0.437], ["Ga", 0.8333, 0.5, 0.437], ["Ga", 0.0, 0.8333, 0.437], ["Ga", 1.0, 0.3333, 0.437], ["N", 0.0, 0.5, 0.4232], ["N", 0.1667, 0.8333, 0.4232], ["N", 0.0, 0.0, 0.4232], ["N", 0.1667, 0.3333, 0.4232], ["N", 0.3333, 0.6667, 0.4232], ["N", 0.3333, 0.1667, 0.4232], ["N", 0.5, 0.5, 0.4232], ["N", 0.6667, 0.8333, 0.4232], ["N", 0.5, 0.0, 0.4232], ["N", 0.6667, 0.3333, 0.4232], ["N", 0.8333, 0.6667, 0.4232], ["N", 0.8333, 0.1667, 0.4232], ["Ga", 0.0, 0.5, 0.381], ["Ga", 0.1667, 0.8333, 0.381], ["Ga", 0.0, 0.0, 0.381], ["Ga", 0.1667, 0.3333, 0.381], ["Ga", 0.3333, 0.6667, 0.381], ["Ga", 0.3333, 0.1667, 0.381], ["Ga", 0.5, 0.5, 0.381], ["Ga", 0.6667, 0.8333, 0.381], ["Ga", 0.5, 0.0, 0.381], ["Ga", 0.6667, 0.3333, 0.381], ["Ga", 0.8333, 0.6667, 0.381], ["Ga", 0.8333, 0.1667, 0.381], ["N", 0.1667, 0.6667, 0.3672], ["N", 0.3333, 1.0, 0.3672], ["N", 0.1667, 0.1667, 0.3672], ["N", 0.3333, 0.5, 0.3672], ["N", 0.5, 0.8333, 0.3672], ["N", 0.5, 0.3333, 0.3672], ["N", 0.6667, 0.6667, 0.3672], ["N", 0.8333, 1.0, 0.3672], ["N", 0.6667, 0.1667, 0.3672], ["N", 0.8333, 0.5, 0.3672], ["N", 0.0, 0.8333, 0.3672], ["N", 1.0, 0.3333, 0.3672], ["H", 0.3333, 1.0, 0.3452], ["H", 0.1667, 0.1667, 0.3452], ["H", 0.3333, 0.5, 0.3452], ["H", 0.5, 0.8333, 0.3452], ["H", 0.6667, 0.6667, 0.3452], ["H", 0.6667, 0.1667, 0.3452], ["H", 0.8333, 0.5, 0.3452], ["H", 0.0, 0.8333, 0.3452], ["H", 1.0, 0.3333, 0.3452], ["Ga", 0.9989, 0.4954, 0.0012], ["Ga", 0.1643, 0.8326, 0.9984], ["Ga", 0.9986, 0.0006, 0.0028], ["Ga", 0.1647, 0.331, 0.0016], ["Ga", 0.3319, 0.6668, 0.9974], ["Ga", 0.3348, 0.1669, 1.0], ["Ga", 0.4987, 0.497, 0.0007], ["Ga", 0.6691, 0.8354, 0.0003], ["Ga", 0.5017, 0.0024, 0.9987], ["Ga", 0.6664, 0.3341, 0.9996], ["Ga", 0.8342, 0.6686, 0.9992], ["Ga", 0.8322, 0.1645, 0.0008], ["N", 0.1663, 0.6659, 0.0127], ["N", 0.3335, 0.9988, 0.0128], ["N", 0.1696, 0.1667, 0.0142], ["N", 0.3329, 0.5013, 0.0129], ["N", 0.4987, 0.8334, 0.0122], ["N", 0.5008, 0.3324, 0.0144], ["N", 0.6657, 0.6659, 0.0135], ["N", 0.8311, 0.0007, 0.0155], ["N", 0.6668, 0.1679, 0.0134], ["N", 0.8328, 0.5005, 0.0135], ["N", 0.9999, 0.8329, 0.014], ["N", 0.9976, 0.3292, 0.0152], ["Ga", 0.1671, 0.667, 0.0552], ["Ga", 0.3333, 0.9996, 0.0553], ["Ga", 0.1677, 0.1669, 0.0563], ["Ga", 0.3336, 0.501, 0.0555], ["Ga", 0.4996, 0.8334, 0.055], ["Ga", 0.5003, 0.3331, 0.0561], ["Ga", 0.667, 0.6667, 0.0557], ["Ga", 0.8326, 0.0002, 0.0568], ["Ga", 0.6666, 0.1669, 0.0557], ["Ga", 0.8329, 0.5002, 0.0557], ["Ga", 0.0001, 0.8326, 0.0559], ["Ga", 0.9993, 0.3325, 0.0566], ["N", 0.0, 0.5, 0.0698], ["N", 0.1667, 0.8333, 0.0698], ["N", 0.0, 0.0, 0.0698], ["N", 0.1667, 0.3333, 0.0698], ["N", 0.3333, 0.6667, 0.0698], ["N", 0.3333, 0.1667, 0.0698], ["N", 0.5, 0.5, 0.0698], ["N", 0.6667, 0.8333, 0.0698], ["N", 0.5, 0.0, 0.0698], ["N", 0.6667, 0.3333, 0.0698], ["N", 0.8333, 0.6667, 0.0698], ["N", 0.8333, 0.1667, 0.0698], ["Ga", 0.0, 0.5, 0.112], ["Ga", 0.1667, 0.8333, 0.112], ["Ga", 0.0, 0.0, 0.112], ["Ga", 0.1667, 0.3333, 0.112], ["Ga", 0.3333, 0.6667, 0.112], ["Ga", 0.3333, 0.1667, 0.112], ["Ga", 0.5, 0.5, 0.112], ["Ga", 0.6667, 0.8333, 0.112], ["Ga", 0.5, 0.0, 0.112], ["Ga", 0.6667, 0.3333, 0.112], ["Ga", 0.8333, 0.6667, 0.112], ["Ga", 0.8333, 0.1667, 0.112], ["N", 0.1667, 0.6667, 0.1258], ["N", 0.3333, 1.0, 0.1258], ["N", 0.1667, 0.1667, 0.1258], ["N", 0.3333, 0.5, 0.1258], ["N", 0.5, 0.8333, 0.1258], ["N", 0.5, 0.3333, 0.1258], ["N", 0.6667, 0.6667, 0.1258], ["N", 0.8333, 1.0, 0.1258], ["N", 0.6667, 0.1667, 0.1258], ["N", 0.8333, 0.5, 0.1258], ["N", 0.0, 0.8333, 0.1258], ["N", 1.0, 0.3333, 0.1258], ["Ga", 0.1667, 0.6667, 0.168], ["Ga", 0.3333, 1.0, 0.168], ["Ga", 0.1667, 0.1667, 0.168], ["Ga", 0.3333, 0.5, 0.168], ["Ga", 0.5, 0.8333, 0.168], ["Ga", 0.5, 0.3333, 0.168], ["Ga", 0.6667, 0.6667, 0.168], ["Ga", 0.8333, 1.0, 0.168], ["Ga", 0.6667, 0.1667, 0.168], ["Ga", 0.8333, 0.5, 0.168], ["Ga", 0.0, 0.8333, 0.168], ["Ga", 1.0, 0.3333, 0.168], ["N", 0.0, 0.5, 0.1818], ["N", 0.1667, 0.8333, 0.1818], ["N", 0.0, 0.0, 0.1818], ["N", 0.1667, 0.3333, 0.1818], ["N", 0.3333, 0.6667, 0.1818], ["N", 0.3333, 0.1667, 0.1818], ["N", 0.5, 0.5, 0.1818], ["N", 0.6667, 0.8333, 0.1818], ["N", 0.5, 0.0, 0.1818], ["N", 0.6667, 0.3333, 0.1818], ["N", 0.8333, 0.6667, 0.1818], ["N", 0.8333, 0.1667, 0.1818], ["Ga", 0.0, 0.5, 0.224], ["Ga", 0.1667, 0.8333, 0.224], ["Ga", 0.0, 0.0, 0.224], ["Ga", 0.1667, 0.3333, 0.224], ["Ga", 0.3333, 0.6667, 0.224], ["Ga", 0.3333, 0.1667, 0.224], ["Ga", 0.5, 0.5, 0.224], ["Ga", 0.6667, 0.8333, 0.224], ["Ga", 0.5, 0.0, 0.224], ["Ga", 0.6667, 0.3333, 0.224], ["Ga", 0.8333, 0.6667, 0.224], ["Ga", 0.8333, 0.1667, 0.224], ["N", 0.1667, 0.6667, 0.2378], ["N", 0.3333, 1.0, 0.2378], ["N", 0.1667, 0.1667, 0.2378], ["N", 0.3333, 0.5, 0.2378], ["N", 0.5, 0.8333, 0.2378], ["N", 0.5, 0.3333, 0.2378], ["N", 0.6667, 0.6667, 0.2378], ["N", 0.8333, 1.0, 0.2378], ["N", 0.6667, 0.1667, 0.2378], ["N", 0.8333, 0.5, 0.2378], ["N", 0.0, 0.8333, 0.2378], ["N", 1.0, 0.3333, 0.2378], ["H", 0.3333, 1.0, 0.2598], ["H", 0.1667, 0.1667, 0.2598], ["H", 0.3333, 0.5, 0.2598], ["H", 0.5, 0.8333, 0.2598], ["H", 0.6667, 0.6667, 0.2598], ["H", 0.6667, 0.1667, 0.2598], ["H", 0.8333, 0.5, 0.2598], ["H", 0.0, 0.8333, 0.2598], ["H", 1.0, 0.3333, 0.2598], ["O", 0.4974, 0.0078, 0.6481], ["O", 0.8611, 0.8125, 0.6946], ["O", 0.3202, 0.4753, 0.852], ["O", 0.0574, 0.3747, 0.7466], ["O", 0.9979, 0.202, 0.6977], ["Zn", 0.6854, 0.6897, 0.8162], ["Zn", 0.6566, 0.6579, 0.9421], ["Zn", 0.8829, 0.211, 0.7265], ["O", 0.1638, 0.3394, 0.6441], ["O", 0.6568, 0.3544, 0.6435], ["O", 0.517, 0.8692, 0.8612], ["O", 0.1304, 0.3193, 0.9629], ["Ta", 0.3291, 0.8414, 0.8604], ["Zn", 0.8598, 0.0304, 0.8155], ["O", 0.6598, 0.2905, 0.8077], ["O", 0.9726, 0.4527, 0.9625], ["O", 0.3426, 0.1878, 0.7944], ["Ta", 0.7095, 0.3894, 0.7225], ["O", 0.0378, 0.0958, 0.7926], ["O", 0.2077, 0.1343, 0.7415], ["O", 0.176, 0.8409, 0.644], ["O", 0.5681, 0.5047, 0.7996], ["Zn", 0.8611, 0.5146, 0.6643], ["O", 0.694, 0.8417, 0.961], ["Zn", 0.6725, 0.1996, 0.6631], ["O", 0.525, 0.223, 0.695], ["O", 0.4575, 0.6453, 0.9037], ["O", 0.5169, 0.0302, 0.9586], ["O", 0.892, 0.795, 0.8178], ["O", 0.3737, 0.3111, 0.9038], ["Zn", 0.046, 0.2785, 0.7829], ["Zn", 0.5295, 0.5083, 0.7558], ["Ta", 0.6594, 0.8402, 0.8756], ["O", 0.3491, 0.4718, 0.7473], ["Ta", 0.5071, 0.3199, 0.8117], ["O", 0.8521, 0.6721, 0.6446], ["O", 0.3378, 0.3315, 0.6902], ["Ta", 0.3442, 0.8697, 0.7658], ["Zn", 0.0142, 0.5297, 0.8842], ["O", 0.6599, 0.7102, 0.7499], ["Zn", 0.5057, 0.84, 0.6548], ["O", 0.8601, 0.2039, 0.8021], ["Ta", 0.1482, 0.0303, 0.7749], ["O", 0.9752, 0.0069, 0.9644], ["Zn", 0.013, 0.7986, 0.9333], ["O", 0.5346, 0.9714, 0.7804], ["Ta", 0.0056, 0.3243, 0.9373], ["O", 0.2387, 0.5584, 0.6999], ["O", 0.8261, 0.9765, 0.858], ["Zn", 0.0035, 0.051, 0.8808], ["Ta", 0.4909, 0.3484, 0.6693], ["O", 0.8319, 0.5656, 0.7385], ["Zn", 0.8676, 0.3742, 0.8179], ["O", 0.6292, 0.5049, 0.9124], ["Zn", 0.843, 0.4993, 0.9423], ["Zn", 0.3048, 0.481, 0.6677], ["O", 0.8108, 0.1699, 0.6444], ["Zn", 0.1471, 0.1681, 0.7008], ["O", 0.8358, 0.6658, 0.9592], ["O", 0.372, 0.1908, 0.643], ["O", 0.3856, 0.0332, 0.8559], ["O", 0.545, 0.3435, 0.7463], ["Ta", 0.3252, 0.1473, 0.8771], ["O", 0.832, 0.5559, 0.8517], ["O", 0.0011, 0.9621, 0.6432], ["O", 0.1676, 0.1235, 0.8596], ["Zn", 0.4645, 0.4905, 0.8773], ["Ta", 0.4953, 0.3311, 0.9355], ["O", 0.4949, 0.499, 0.6451], ["Ta", 0.0199, 0.8491, 0.6718], ["O", 0.6632, 0.3345, 0.9586], ["O", 0.0182, 0.4484, 0.8472], ["O", 0.006, 0.4867, 0.6451], ["O", 0.1304, 0.7964, 0.8519], ["O", 0.5063, 0.4817, 0.9607], ["Ta", 0.3112, 0.6602, 0.9169], ["O", 0.3284, 0.6694, 0.9572], ["O", 0.8321, 0.3133, 0.917], ["Zn", 0.6883, 0.1648, 0.78], ["O", 0.3306, 0.6695, 0.6468], ["Ta", 0.2316, 0.5371, 0.7399], ["O", 0.748, 0.2631, 0.7437], ["O", 0.7567, 0.0104, 0.7442], ["O", 0.5417, 0.1997, 0.9122], ["O", 0.3636, 0.9802, 0.7359], ["O", 0.2288, 0.9136, 0.7894], ["Zn", 0.3257, 0.0148, 0.662], ["Ta", 0.6654, 0.1478, 0.9301], ["Zn", 0.1596, 0.6472, 0.6671], ["O", 0.8196, 0.1515, 0.9595], ["O", 0.633, 0.6752, 0.8578], ["O", 0.6488, 0.4994, 0.6917], ["O", 0.9659, 0.5765, 0.7989], ["Ta", 0.9707, 0.6923, 0.829], ["O", 0.6509, 0.805, 0.6467], ["Ta", 0.8517, 0.9757, 0.9349], ["O", 0.969, 0.1608, 0.9144], ["Zn", 0.8413, 0.7576, 0.7337], ["O", 0.1663, 0.842, 0.959], ["O", 0.1776, 0.0049, 0.6895], ["Zn", 0.394, 0.1689, 0.7289], ["Zn", 0.9878, 0.2899, 0.6628], ["O", 0.725, 0.8017, 0.9101], ["O", 0.2264, 0.6443, 0.8756], ["O", 0.6917, 0.8595, 0.8012], ["Zn", 0.3321, 0.9708, 0.9378], ["O", 0.1338, 0.4767, 0.9146], ["O", 0.0293, 0.6888, 0.6868], ["Zn", 0.0032, 0.6632, 0.76], ["O", 0.1835, 0.6825, 0.7546], ["O", 0.4278, 0.7475, 0.7521], ["Ta", 0.214, 0.5354, 0.8343], ["O", 0.4754, 0.3196, 0.8514], ["Zn", 0.7774, 0.59, 0.8872], ["Ta", 0.6273, 0.8566, 0.7633], ["O", 0.9719, 0.928, 0.9133], ["O", 0.0097, 0.8554, 0.7583], ["O", 0.2544, 0.0266, 0.9071], ["O", 0.1849, 0.4572, 0.7984], ["O", 0.8045, 0.3551, 0.6913], ["O", 0.3657, 0.1907, 0.9604], ["O", 0.3095, 0.7342, 0.8248], ["Zn", 0.701, 0.6814, 0.6673], ["O", 0.9453, 0.6209, 0.9089], ["O", 0.3515, 0.8449, 0.9062], ["O", 0.685, 0.0107, 0.9106]]}, "definitions": "The barrier for holes is the channel's valence edge less the insulator's, and that for electrons is the insulator's conduction edge less the channel's. By our own rule, the glass's valence edge passes over one filled level for every 20 anions, which in oxides usually puts it 0.2 to 0.7 eV under the highest, and with nitrogen can put it further. Its conduction edge passes over up to as many empty levels that are spread over fewer than ten atoms.", "run_times": ["r²SCAN and HSE06 on the channel's crystal (4 atoms): 11 s on 16 vCPUs (Intel Xeon).", "melt, quench and vibrations of the glass with PET-MAD, 6 runs (117 atoms): 2,397 to 2,559 s each on 4 vCPUs (AMD EPYC).", "r²SCAN relaxation of the glass in the DFT code, 6 runs (117 atoms): 251 to 1,018 s each on 16 vCPUs (AMD EPYC, Intel Xeon).", "levels of the glass in the DFT code, once with HSE06 and twice with dielectric-dependent PBE0, 6 runs (117 atoms): 317 to 947 s each on 16 vCPUs (AMD EPYC, Intel Xeon).", "melt and quench of the insulator on the channel with PET-MAD, 10 runs (294 atoms): 1,583 to 2,956 s each on 16 vCPUs (AMD EPYC).", "r²SCAN relaxation of the stack in the DFT code, 10 runs (384 atoms): 412 to 1,268 s each on 16 vCPUs (AMD EPYC, Intel Xeon)."]}